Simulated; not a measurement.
{"step": "chain-C6* → CCCC* + C2*", "abbreviations": {"chain-C6": "a chain of bare carbon atoms, C6"}, "face": "CoSi(100)", "about": "Part of a survey of atoms and small clusters of C, B, Si and P, some with N or O, which a precursor or co-reactant might leave in the thermal atomic layer deposition of CoSi on itself. The slab was cut from the crystal at rev-vdW-DF2's lattice (a = 4.419 Å), and is 7.5 Å thick, with its lowest 50% of atoms held and Co and Si outermost. In rev-vdW-DF2 it had the lowest surface energy, by only 1 to 3%, of 29 endings of 6 low-index faces that aren't polar, each in its smallest cell, at chemical potentials midway between those of the film's equilibria with its two neighbouring solids. In rev-vdW-DF2's tests of this slab with Cl, CO and an adatom, a finer k-mesh than the energies' moved an energy of adsorption by up to 0.008 eV (0.5%), a wider cell (where the site was the same) by 0.005 eV (0.3%), and more held layers by 0.01 eV (0.7%), where the percentages are of those energies' mean size. The clean slab has no moment in rev-vdW-DF2, but r²SCAN+rVV10 has a magnetic state that is 20 meV an atom lower, which isn't used.", "method": "Plane-wave PAW DFT in our DFT code. rev-vdW-DF2 made the structures and vibrations, from starts that learned potentials proposed, and r²SCAN+rVV10, optB88-vdW and RPBE are single points on those structures. optB88-vdW is close kin to rev-vdW-DF2, so their agreement shows little, and RPBE has no dispersion, so it binds large fragments too weakly. A star marks what is adsorbed. Each fragment is alone in its cell on a clean face, where a film that grows is crowded and rough. Energies are electronic, with no zero-point energy unless they say so. The slab is Co48Si48, with its lowest 48 atoms held, in a cell of 1.17 nm² by 22.5 Å, with a dipole correction. Its k-mesh is 2×2 shifted for structures and 3×3 for energies, which are extrapolated from a Gaussian smearing of 0.2 eV. Each energy had a search for lower electronic states. rev-vdW-DF2's also tested for a magnet, and the other methods have spin only where it found one. Wavenumbers are with the slab held still, so by the reduced mass the stretch of a bond to one of its atoms is too low, by up to about half where that atom is much the lighter. Reactants and products are each at their lowest found, and apart, from runs that aren't among those timed here. Atoms count as bonded within 1.22 times the sum of their covalent radii plus 0.1 Å, and hollows of different stacking aren't told apart.", "search": "The learned potential PET-MAD began 18 scans and 40 guesses with the bonds half made, and refined the lowest, which it also tried at 24 other places. Another learned potential climbed from 32 copies of the lowest tops. A second search began from a low pose of chain-C6* that DFT had relaxed. DFT tried 2 of the lowest paths, and a lower one may exist. Moves between sites and conformers are taken to be faster than the step. One calculator jumped between all these structures, which is the likely cause of any warning on its trajectory's energy.", "known_errors": ["Against 15 barriers of small molecules on Ru, Rh, Ir and NiAl, derived from measurements (three are those of functionals that match molecular beams, one of them RPBE), the mean absolute error was 0.41 eV (46% of the mean size) in rev-vdW-DF2, 0.50 (55%) in r²SCAN+rVV10, 0.35 (39%) in optB88-vdW and 0.16 (18%) in RPBE. On average rev-vdW-DF2 put the 7 from the gas 0.56 eV (77%) too low, the 5 splittings on the surface 0.29 eV (31%) too low and the 3 recombinations 0.28 eV (22%) too high. In rev-vdW-DF2, 29 differences between them of over 0.2 eV (0.87 on average) were 58% off, and 86% had the right sign. So rev-vdW-DF2 missed our pass mark (0.2 eV and 25%, with differences under 50% off and 85% right in sign). RPBE met it. Trends between faces are barely tested. No measured case had a halogen, a precursor or a large ligand, or was on Mo or a silicide.", "No measured case had B, Si, P, a bare cluster or a C–C scission, and the error in an energy of formation grows with each atom.", "A random 162 steps were searched again on PET-MAD alone, about three times as hard and from another seed. In rev-vdW-DF2 its top was over 0.1 eV lower (about 14% of a typical barrier) in 24, and that much higher in 11. Only 10 of the lower ones were converged saddles that lead to the products, and those were at most 0.5 eV lower.", "As a test of the program alone, VASP made r²SCAN+rVV10 single points on the same structures for 1099 steps of smaller fragments without spin. Its barriers differed from our DFT code's by a mean 0.004 eV (0.6% of their mean size), and by at most 0.03."], "outcome": "The top is a saddle that was converged on DFT's forces, with a negative curvature along its mode. DFT relaxations from its two sides gave the structures before and after it. Those could stop at 0.05 eV/Å, so either may be a shelf and no true minimum.", "top_above_the_reactants_eV": {"rev-vdW-DF2": 0.99, "r²SCAN+rVV10": 0.86, "optB88-vdW": 1.21, "RPBE": 1.48, "range": "0.62 eV, 55% of their mean size (0.35 eV without RPBE)"}, "reaction_energy_eV": {"rev-vdW-DF2": 0.56, "r²SCAN+rVV10": 0.38, "optB88-vdW": 0.69, "RPBE": 0.77, "range": "0.39 eV, 65% of their mean size (0.31 eV without RPBE)", "signs": "agree"}, "rates": {"about": "By transition-state theory, at kT/h over the highest in free energy of the top and the two sides, with no tunnelling, diffusion or count of equivalent paths. Where two fragments meet, a constant is per site, and is to be multiplied by both coverages. The adsorbate's atoms vibrate harmonically on a rigid slab, with imaginary modes and those under 50 cm⁻¹ raised to that, which understates the entropy of what is loosely bound.", "°C": [200, 300, 400], "forward": {"rev-vdW-DF2_zero_point_change_to_the_top_eV": -0.07, "rev-vdW-DF2_prefactor_over_the_top_at_300_°C_per_s": "1.4e+12", "log10_rate_constant_per_s": {"rev-vdW-DF2": [2.3, 4.0, 5.2], "r²SCAN+rVV10": [3.8, 5.2, 6.3], "optB88-vdW": [-0.1, 2.1, 3.6], "RPBE": [-2.9, -0.3, 1.6], "range": [6.7, 5.5, 4.7], "range_without_RPBE": [3.9, 3.1, 2.7]}}, "backward": {"rev-vdW-DF2_zero_point_change_to_the_top_eV": -0.02, "rev-vdW-DF2_prefactor_over_the_top_at_300_°C_per_s": "2.6e+12", "log10_rate_constant_per_s": {"rev-vdW-DF2": [7.9, 8.7, 9.3], "r²SCAN+rVV10": [7.6, 8.4, 9.0], "optB88-vdW": [7.1, 8.0, 8.7], "RPBE": [5.1, 6.4, 7.3], "range": [2.8, 2.3, 2.0], "range_without_RPBE": [0.8, 0.7, 0.6]}}}, "in_rev-vdW-DF2": {"apart": {"chain-C6*": "C to 1 Co and 1 Si (×2); C to 1 Si; C to 1 Co", "C2*": "C to 2 Co and 1 Si (×2)", "CCCC*": "C to 1 Co and 1 Si (×2); C to 1 Co"}, "along_the_path": {"before": {"eV_against_the_top_on_the_structures_mesh": -0.63, "parting_C4–C5_Å": 1.5, "bonded": "C to 1 Co and 1 Si; C to 1 Co; C to 2 Co and 1 Si; C to 2 Co; C to 2 Co and 2 Si"}, "top": {"eV_against_the_top_on_the_structures_mesh": 0.0, "parting_C4–C5_Å": 2.08, "bonded": "C to 1 Co and 1 Si; C to 1 Co; C to 2 Co and 1 Si (×2); C to 2 Co and 2 Si"}, "after": {"eV_against_the_top_on_the_structures_mesh": -0.35, "parting_C4–C5_Å": 2.96, "bonded": "C to 1 Co and 1 Si (×2); C to 1 Co; C to 2 Co and 1 Si; C to 2 Co and 2 Si"}}, "at_the_top": {"bonds_to_the_slab_Å": {"C1–Co(s)": [1.85], "C1–Si(s)": [2.09], "C3–Co(s)": [1.95], "C4–Si(s)": [1.82], "C4–Co(s)": [2.04, 2.23], "C5–Co(s)": [1.87, 2.08], "C5–Si(s)": [2.23], "C6–Si(s)": [1.85, 2.0], "C6–Co(s)": [2.12, 2.19]}, "own_bonds_Å": {"C1–C2": 1.29, "C2–C3": 1.35, "C3–C4": 1.36, "C5–C6": 1.39}, "bader_charge_e": -3.42, "bader_charges_e": {"C1": -0.55, "C2": -0.15, "C3": -0.15, "C4": -0.89, "C5": -0.34, "C6": -1.34}, "work_function_eV": {"clean": 4.79, "with_it": 5.1}, "d_band_centre_of_the_bonded_atoms_when_clean_eV": -1.11, "largest_move_of_a_slab_atom_Å": 0.44, "wavenumbers_cm-1": "430i 183 233 290 299 363 369 408 409 429 472 510 563 583 1058 1237 1491 1659", "structure_Å": "C1 0.00 0.00 1.59; C2 -0.76 -0.93 2.05; C3 -1.56 -1.91 1.59; C4 -1.41 -3.19 1.13; C5 0.58 -3.78 0.91; C6 1.39 -2.68 0.65; Si(s) 1.37 -0.88 0.27; Co(s) 0.25 1.01 0.05; Co(s) -2.73 -2.08 0.04; Co(s) -0.28 -2.89 -0.77; Si(s) -1.84 -4.59 0.05; Si(s) 1.95 -3.87 -0.86; Co(s) 0.39 -5.35 -0.08; Co(s) 3.36 -2.27 0.01"}}, "run_times": ["a search for a fragment's poses with the learned potential PET-MAD (102 atoms): 626 s on 16 vCPUs (Intel Xeon).", "a search for a step's saddles with the learned potential PET-MAD, 2 runs (102 atoms): 558 to 1,003 s each on 16 vCPUs (AMD EPYC, Intel Xeon).", "rev-vdW-DF2 search for a saddle and its ends in our DFT code, with the learned potential PET-MAD choosing the steps, 2 runs (102 atoms): 418 to 517 s each on 16 vCPUs (AMD EPYC).", "rev-vdW-DF2 relaxation of a slab in our DFT code (96 atoms): 26 s on 16 vCPUs (AMD EPYC).", "rev-vdW-DF2 single point on a slab in our DFT code, with a search for lower electronic states, 3 runs (96 to 102 atoms): 20 to 1,575 s each on 16 vCPUs (AMD EPYC, Intel Xeon).", "r²SCAN+rVV10 single point on a slab in our DFT code, with a search for lower electronic states, 2 runs (96 to 102 atoms): 140 to 359 s each on 16 vCPUs (AMD EPYC, Intel Xeon).", "optB88-vdW single point on a slab in our DFT code, with a search for lower electronic states, 2 runs (96 to 102 atoms): 38 to 84 s each on 16 vCPUs (AMD EPYC, Intel Xeon).", "RPBE single point on a slab in our DFT code, with a search for lower electronic states, 2 runs (96 to 102 atoms): 33 to 38 s each on 16 vCPUs (AMD EPYC).", "searches for saddles and their ends with a learned potential, and not DFT (102 atoms): 14 s on one shared H100.", "rev-vdW-DF2 force constants of an adsorbate by finite differences in our DFT code (102 atoms): 790 s on 16 vCPUs (Intel Xeon)."]}